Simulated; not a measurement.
{"formula": "ZrNi2Pt", "space_group": "P4/mmm", "property": "relaxed structure and formation energy", "method": {"name": "r²SCAN", "program": "dft", "known_error": "On alloys and other crystals with few anions or none in our tests, it missed measured formation enthalpies by 0.05 eV per atom and volumes by 1.5% on average. Its competing phases and elements may have used any of our builds. Put on one zero, their energies agreed within 0.13 meV per atom in nine of ten, but about one magnetic run in fifty ended in another state."}, "notes": ["A learned potential took the relaxation's first steps, and DFT finished it. No distortion of lower symmetry was looked for, except any that an order of spins or orbitals brings, so the crystal may be unstable against one.", "The hull is built from a list of measured and predicted phases of these elements, in the same method. Most of those were relaxed by a learned potential and then loosely by DFT, which in a few left the potential's cell as it was.", "In our tests the cohesive energies of 22 transition metals missed by 0.4 eV per atom on average, and a compound carries its elements' errors in proportion.", "The formation energy is relative to ω-Zr (lower in r²SCAN than its usual form), ferromagnetic fcc Ni and fcc Pt."], "structure": {"cell": {"a": 3.87, "c": 3.755}, "sites": [["Zr", "1a", 0, 0, 0], ["Ni", "2e", 0, 0.5, 0.5], ["Pt", "1c", 0.5, 0.5, 0]], "relaxed_in": "r²SCAN", "before_relaxation": {"source": "a calculated one from the Alexandria database", "space_group": "P4/mmm", "cell": {"a": 3.912, "c": 3.784}, "sites": [["Zr", "1a", 0, 0, 0], ["Ni", "2e", 0, 0.5, 0.5], ["Pt", "1c", 0.5, 0.5, 0]]}}, "values": {"formation_energy_eV_per_atom": -0.679, "energy_above_hull_meV_per_atom": 30, "cohesive_energy_eV_per_atom": 5.85, "band_gap_eV": 0.0, "states_at_fermi_level_per_eV_per_atom": null, "unenhanced_sommerfeld_coefficient_mJ_per_K2_per_mol_of_atoms": null, "density_g_per_cm3": 11.92, "volume_Å3_per_atom": 14.06, "magnetic_order": "none", "formation_energy_with_spin_orbit_eV_per_atom": -0.674, "band_gap_with_spin_orbit_eV": 0.0, "states_at_fermi_level_with_spin_orbit_per_eV_per_atom": null, "dimensions_of_bonding": 3, "is_polar": false, "nearest_neighbours_Å": {"Ni–Pt": 2.7, "Zr–Ni": 2.7}, "neighbours": {"Zr": "8 Ni at 2.70 Å and 4 Pt at 2.74 Å [cuboctahedron]", "Ni": "4 Zr at 2.70 Å, 4 Pt at 2.70 Å and 4 Ni at 2.74 Å [cuboctahedron]", "Pt": "8 Ni at 2.70 Å and 4 Zr at 2.74 Å [cuboctahedron]"}, "shortest_distances_of_other_pairs_Å": {"Zr–Zr": 3.75, "Pt–Pt": 3.75}, "lowest_mixture_of_other_formulas": [{"formula": "ZrNi3", "space_group": "P6_3/mmc", "share_of_atoms": 0.5, "formation_energy_eV_per_atom": -0.441, "structure_is_from": "the Materials Project"}, {"formula": "ZrNiPt2", "space_group": "Cmcm", "share_of_atoms": 0.5, "formation_energy_eV_per_atom": -0.935, "structure_is_from": "our own calculations"}], "energy_above_that_mixture_meV_per_atom": 9}, "notes_on_the_results": {"notes": ["The values with spin–orbit coupling rest on a further run, with no atom moved. All the others leave it out. The states vary steeply with energy near the Fermi level, so their average can be far from the density at that level itself.", "The crystal lies 30 meV per atom above another structure of this formula, one built by analogy with a form of ZrPd₂Pt, in space group Cmcm. That structure has a formation energy of −0.709 eV per atom and 14.1 Å³ per atom, and is listed with 8 atoms in its primitive cell. On its own mesh of k-points, that structure's gap is zero in r²SCAN.", "The relaxed crystal is itself among the listed phases, one from Alexandria.", "No lower state came from starting with parallel spins.", "No value is given for the states at the Fermi level or the Sommerfeld coefficient, since the states vary too steeply with energy there for an average to describe them."]}, "run_times": {"relaxation_and_ground_state": ["The learned potential PET-OMat, first guess at the structure, which DFT may not use (4 atoms): 8 s on 4 vCPUs (AMD EPYC).", "r²SCAN single point, 4 runs (4 atoms): from 8 s (150 k-points, spin-polarised) to 13 s (588 k-points, spin-polarised, light settings) on 4 vCPUs (Intel Xeon), summing to 41 s.", "r²SCAN relaxation (4 atoms, 640 k-points, 5 steps): 11 s on 4 vCPUs (Intel Xeon).", "r²SCAN relaxation (4 atoms, 3,718 k-points, 6 steps): 17 s on 16 vCPUs (Intel Xeon).", "r²SCAN single point with band energies (4 atoms, 768 k-points, bands at 322 k-points): 15 s on 4 vCPUs (Intel Xeon).", "r²SCAN single point with density of states (4 atoms, 2,662 k-points): 24 s on 4 vCPUs (Intel Xeon).", "r²SCAN+SOC single point with density of states (4 atoms, 2,662 k-points): 17 s on 16 vCPUs (Intel Xeon).", "Together these used 16 vCPU-minutes."]}}